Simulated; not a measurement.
{"formula": "Cs3AcO3", "space_group": "Imma", "property": "band gap", "method": {"name": "HSE06, without phonons or spin–orbit coupling, but for the values that name the coupling", "program": "dft", "known_error": "In our tests on 150 semiconductors to which it gave 1 to 4 eV, HSE06 missed the measured gap by 0.3 eV on average, and was up to about 1 eV too narrow in ionic ones."}, "notes": ["The change that spin–orbit coupling makes to the gap is from HSE06 made self-consistent with it.", "In our tests on 16 gaps under 4 eV, HSE06 with the coupling was 0.2 eV narrower than measured on average, and it can be 1 eV narrower in an ionic crystal."], "values": {"band_gap_eV": 2.45, "gap_type": "direct", "valence_top_at": "Γ", "conduction_bottom_at": "Γ", "least_direct_gap_eV": 2.45, "band_gap_with_spin_orbit_eV": 2.23, "least_direct_gap_with_spin_orbit_eV": 2.23}, "structure": {"cell": {"a": 7.656, "b": 8.142, "c": 12.172}, "sites": [["Cs", "4e", 0, 0.25, 0.225], ["Cs", "8f", 0.2573, 0, 0], ["Ac", "4e", 0, 0.25, 0.7781], ["O", "4e", 0, 0.25, 0.9725], ["O", "8g", 0.25, 0.554, 0.25]], "relaxed_in": "r²SCAN+rVV10", "starting_structure": "a calculated one from the Alexandria database"}, "ground_state": {"method": "r²SCAN+rVV10", "program": "dft", "energy_above_hull_meV_per_atom": 46, "band_gap_eV": 1.55, "band_gap_with_spin_orbit_eV": 1.36, "magnetic_order": "none"}, "run_times": {"this_property": ["HSE06 single point with band energies (14 atoms, 3×3×3 k-mesh, bands at 5 k-points): 20 s on 32 vCPUs (Intel Xeon).", "HSE06 single point (14 atoms, 16 k-points): 17 s on 16 vCPUs (Intel Xeon).", "HSE06+SOC single point (14 atoms, 16 k-points): 6.0 min on 32 vCPUs (Intel Xeon).", "Together these used 3.5 vCPU-hours."]}}